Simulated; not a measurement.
{"formula": "Y2Hf3Ge4", "space_group": "P4_12_12", "property": "magnetic ground state among collinear orders", "method": {"name": "r²SCAN", "program": "dft", "known_error": "On metals with no moment on V to Ni or in an f shell in our tests, it told rightly whether a magnet has a net moment or is an antiferromagnet in 4 of 7, gave moments to 7 of 18 that have no magnetic order, and made weak magnets' moments several times too large. Its competing phases and elements may have used any of our builds. Put on one zero, their energies agreed within 0.13 meV per atom in nine of ten, but about one magnetic run in fifty ended in another state."}, "notes": ["The moments are spins alone, and a site's is that within a sphere whose radius is about 0.4 of its atom's shortest bond.", "A label such as Hf1 counts that element's sites, in the structure's order.", "The values with spin–orbit coupling rest on a further run, with no atom moved and the spins started along c. All the others leave it out.", "The polarisation is averaged over about 0.1 eV."], "caution": "Some of these results are doubtful; see the notes after them.", "values": {"magnetic_order": "ferromagnetic", "kind_of_order_is_decided_in_this_method": false, "net_moment_μB_per_formula_unit": 0.25, "magnetisation_T": 0.016, "site_moments_μB": {"Hf1": 0.06}, "spin_polarisation_at_fermi_level_percent": 1, "with_spin_orbit": {"net_spin_moment_μB_per_formula_unit": 0.39}, "without_it_on_the_same_k_points": {"net_spin_moment_μB_per_formula_unit": 0.42}, "list_of_orders": [{"order": "parallel spins", "energy_meV_per_magnetic_atom": 0}, {"order": "no moments", "energy_meV_per_magnetic_atom": 2.0}]}, "structure": {"cell": {"a": 7.374, "c": 13.513}, "sites": [["Y", "8b", -0.0003, 0.3388, 0.0316], ["Hf", "4a", 0.6693, 0.6693, 0], ["Hf", "8b", 0.0042, 0.16, 0.6252], ["Ge", "8b", 0.0334, 0.703, 0.9316], ["Ge", "8b", 0.1307, 0.1986, 0.8237]], "relaxed_in": "r²SCAN", "starting_structure": "a calculated one from the Materials Cloud three-dimensional crystals database, as copied in the data set Massive Atomic Diversity"}, "ground_state": {"method": "r²SCAN", "program": "dft", "energy_above_hull_meV_per_atom": 0}, "notes_on_the_results": {"notes": ["By their coarse meshes of k-points, the list's energies can be several meV off.", "The magnetic order is undecided, since the lowest states are too close to rank with confidence. The values are for one of them. DFT often gives a metal weak moments that the real one lacks, so this one's may not be real.", "This is the lowest state found from six collinear starts. The list's distances and energies, per magnetic atom, are from rougher runs with fewer k-points, on the structure relaxed from parallel spins. With the full k-points, and relaxed only where that promised a gain, the best other state lies 0.8 meV per magnetic atom higher. Most of the moment lies outside the spheres of the atoms that count as magnetic, so these energies aren't couplings between those atoms' spins. The atoms that count as magnetic here are 1/3 of the Hf.", "Its states at the Fermi level have no value with spin–orbit coupling, since the ground state and the further runs with it and without it don't all have the same net moment, which may or may not be the coupling's doing."]}}